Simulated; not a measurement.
{"formula": "Hf2Au", "space_group": "I4/mmm", "property": "relaxed structure and ground state", "method": {"name": "rVV10", "program": "VASP 6.6.1", "in_general": "The crystal is relaxed with density functional theory in VASP, a plane-wave PAW code, using rVV10, a nonlocal van der Waals functional, with spin. DFT starts from a learned potential's guess (PET-MAD or PET-OMat) where that lies near the starting structure, and from the starting structure too where the guess goes far. A few collinear magnetic orders are tried wherever a moment survives, and the relaxation keeps the starting symmetry unless such an order lowers it. All this is at 0 K, for perfectly ordered crystals, without zero-point energy, spin–orbit coupling or a Hubbard U. VASP gives the energies, forces and stresses, and our own optimiser moves the atoms and the cell, with the stress corrected for the finite cutoff."}, "structure": {"cell": {"a": 3.263, "c": 11.79}, "sites": [["Hf", "4e", 0, 0, 0.337], ["Au", "2a", 0, 0, 0]], "relaxed_in": "rVV10", "starting_structure": "a measured one from the Crystallography Open Database", "before_relaxation": {"space_group": "I4/mmm", "cell": {"a": 3.231, "c": 11.606}, "sites": [["Hf", "4e", 0, 0, 0.34], ["Au", "2a", 0, 0, 0]]}}, "values": {"volume_Å3_per_atom": 20.92, "density_g_per_cm3": 14.66, "formation_energy_eV_per_atom": -0.425, "band_gap_eV": 0.0, "magnetic_order": "none"}, "measured": ["Measured at an unlisted temperature: a = 3.231 Å and c = 11.606 Å (Transactions of the Metallurgical Society of AIME 224, 195, 1962; COD 1510176). The relaxed volume is 3.6% larger. In the measured cell, the relaxed fractional coordinates put every atom within 0.04 Å of its measured place."], "notes_on_the_results": {"notes": ["Relaxed Hf₂Au: space group I4/mmm, 3 atoms in the primitive cell, 20.92 Å³ per atom, 14.66 g/cm³", "Neighbours: Hf has 4 Au at 3.00 Å and 8 Hf (4 at 3.09 and 4 at 3.26 Å) [cuboctahedron]. Au has 8 Hf at 3.00 Å and 4 Au at 3.26 Å [cuboctahedron].", "Formation energy: −0.425 eV per atom, from hcp Hf (space group P6_3/mmc) and fcc Au (space group Fm-3m).", "Magnetism: no moments. No lower state came from starting with parallel spins.", "Band gap (rVV10): none, so it is a metal. The density of states at the Fermi level, averaged over about 0.1 eV, is 0.38 per eV per atom."]}, "run_times": {"this_calculation": ["VASP, rVV10 single point, 3 runs (3 atoms, light settings): from 18 s (64 k-points, spin-polarised) to 38 s (400 k-points, spin-polarised) on 16 vCPUs, summing to 76 s.", "The learned potential PET-OMat, finite-difference Hessian to precondition DFT's relaxation, 2 runs (3 atoms): 10 to 11 s each on 4 vCPUs (Intel Xeon).", "VASP, rVV10 relaxation, 2 runs (3 atoms, 3 steps): 64 s (400 k-points) and 2.2 min (1,728 k-points) on 16 vCPUs (AMD EPYC).", "VASP, rVV10 single point with band energies (3 atoms, 800 k-points, bands at 172 k-points): 49 s on 16 vCPUs (Intel Xeon).", "Together these used 87 vCPU-minutes."]}}